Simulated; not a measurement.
{"formula": "C12H28Cs2MgN12O22", "space_group": "P-1", "property": "electric field gradients and quadrupole couplings", "method": {"name": "r²SCAN+rVV10", "program": "dft", "known_error": "In our tests on 74 crystals, 83 quadrupole couplings of various elements lay typically 10% from the measured ones, and within 25% four times in five, though small ones can be far off."}, "notes": ["The gradients are for atoms at rest. Vzz is the tensor's principal value of largest size. A coupling is the size of eQVzz/h, for the isotope's tabulated quadrupole moment Q (Stone, IAEA, INDC(NDS)-0833, 2021). A site's number counts its element's sites in the structure's order.", "Our tests had no ²H, and no ¹⁴N in a molecule. Where water or a CH₃, NH₃ or NH₄ group turns, a measured coupling is an average, and can be far smaller.", "The remaining notes are on the crystal's structure and ground state.", "The gap in r²SCAN+rVV10 is typically 20 to 30% too narrow, by our tests."], "caution": "Some of these results are doubtful; see the notes after them.", "values": {"sites": {"Cs": {"Vzz_1e21_V_per_m2": -4.45, "asymmetry": 0.64, "isotope": "133Cs", "quadrupole_coupling_size_MHz": 0.369, "highest_NQR_line_MHz": 0.076}, "Mg": {"Vzz_1e21_V_per_m2": -0.24, "asymmetry": 0.73, "isotope": "25Mg", "quadrupole_coupling_size_MHz": 1.14, "highest_NQR_line_MHz": 0.315}, "C1": {"Vzz_1e21_V_per_m2": 2.62, "asymmetry": 0.5}, "C2": {"Vzz_1e21_V_per_m2": 2.75, "asymmetry": 0.68}, "C3": {"Vzz_1e21_V_per_m2": 2.76, "asymmetry": 0.68}, "C4": {"Vzz_1e21_V_per_m2": 2.61, "asymmetry": 0.45}, "C5": {"Vzz_1e21_V_per_m2": 2.8, "asymmetry": 0.67}, "C6": {"Vzz_1e21_V_per_m2": 2.85, "asymmetry": 0.62}, "O1": {"Vzz_1e21_V_per_m2": -13.4, "asymmetry": 0.77, "isotope": "17O", "quadrupole_coupling_size_MHz": 8.29, "highest_NQR_line_MHz": 2.28}, "O2": {"Vzz_1e21_V_per_m2": -13.3, "asymmetry": 0.81, "isotope": "17O", "quadrupole_coupling_size_MHz": 8.25, "highest_NQR_line_MHz": 2.25}, "O3": {"Vzz_1e21_V_per_m2": -14.2, "asymmetry": 0.82, "isotope": "17O", "quadrupole_coupling_size_MHz": 8.78, "highest_NQR_line_MHz": 2.39}, "O4": {"Vzz_1e21_V_per_m2": -13.2, "asymmetry": 0.58, "isotope": "17O", "quadrupole_coupling_size_MHz": 8.19, "highest_NQR_line_MHz": 2.32}, "O5": {"Vzz_1e21_V_per_m2": -11.7, "asymmetry": 0.95, "isotope": "17O", "quadrupole_coupling_size_MHz": 7.25, "highest_NQR_line_MHz": 1.93}, "O6": {"Vzz_1e21_V_per_m2": -12.6, "asymmetry": 0.76, "isotope": "17O", "quadrupole_coupling_size_MHz": 7.79, "highest_NQR_line_MHz": 2.15}, "O7": {"Vzz_1e21_V_per_m2": -14.5, "asymmetry": 0.78, "isotope": "17O", "quadrupole_coupling_size_MHz": 8.99, "highest_NQR_line_MHz": 2.47}, "O8": {"Vzz_1e21_V_per_m2": -13.4, "asymmetry": 0.78, "isotope": "17O", "quadrupole_coupling_size_MHz": 8.29, "highest_NQR_line_MHz": 2.27}, "O9": {"Vzz_1e21_V_per_m2": -12.5, "asymmetry": 0.73, "isotope": "17O", "quadrupole_coupling_size_MHz": 7.71, "highest_NQR_line_MHz": 2.13}, "O10": {"Vzz_1e21_V_per_m2": -12.2, "asymmetry": 0.78, "isotope": "17O", "quadrupole_coupling_size_MHz": 7.53, "highest_NQR_line_MHz": 2.07}, "O11": {"Vzz_1e21_V_per_m2": -13.0, "asymmetry": 0.68, "isotope": "17O", "quadrupole_coupling_size_MHz": 8.03, "highest_NQR_line_MHz": 2.24}, "N1": {"Vzz_1e21_V_per_m2": 5.94, "asymmetry": 0.78, "Vzz_axis": "along c", "isotope": "14N", "quadrupole_coupling_size_MHz": 2.93, "highest_NQR_line_MHz": 2.78}, "N2": {"Vzz_1e21_V_per_m2": -6.58, "asymmetry": 0.43, "Vzz_axis": "at 87° to the line to its nearest atom, an H", "isotope": "14N", "quadrupole_coupling_size_MHz": 3.25, "highest_NQR_line_MHz": 2.79}, "N3": {"Vzz_1e21_V_per_m2": -6.29, "asymmetry": 0.5, "Vzz_axis": "at 88° to the line to its nearest atom, an H", "isotope": "14N", "quadrupole_coupling_size_MHz": 3.11, "highest_NQR_line_MHz": 2.73}, "N4": {"Vzz_1e21_V_per_m2": -6.3, "asymmetry": 0.49, "Vzz_axis": "at 89° to the line to its nearest atom, an H", "isotope": "14N", "quadrupole_coupling_size_MHz": 3.12, "highest_NQR_line_MHz": 2.72}, "N5": {"Vzz_1e21_V_per_m2": -6.53, "asymmetry": 0.42, "Vzz_axis": "at 89° to the line to its nearest atom, an H", "isotope": "14N", "quadrupole_coupling_size_MHz": 3.23, "highest_NQR_line_MHz": 2.76}, "N6": {"Vzz_1e21_V_per_m2": 5.99, "asymmetry": 0.69, "Vzz_axis": "along c", "isotope": "14N", "quadrupole_coupling_size_MHz": 2.96, "highest_NQR_line_MHz": 2.73}, "H1": {"Vzz_1e21_V_per_m2": 2.94, "asymmetry": 0.15, "isotope": "2H", "quadrupole_coupling_size_MHz": 0.203, "highest_NQR_line_MHz": 0.16}, "H2": {"Vzz_1e21_V_per_m2": 3.55, "asymmetry": 0.13, "isotope": "2H", "quadrupole_coupling_size_MHz": 0.245, "highest_NQR_line_MHz": 0.192}, "H3": {"Vzz_1e21_V_per_m2": 3.8, "asymmetry": 0.13, "isotope": "2H", "quadrupole_coupling_size_MHz": 0.263, "highest_NQR_line_MHz": 0.206}, "H4": {"Vzz_1e21_V_per_m2": 3.11, "asymmetry": 0.14, "isotope": "2H", "quadrupole_coupling_size_MHz": 0.215, "highest_NQR_line_MHz": 0.169}, "H5": {"Vzz_1e21_V_per_m2": 3.73, "asymmetry": 0.14, "isotope": "2H", "quadrupole_coupling_size_MHz": 0.258, "highest_NQR_line_MHz": 0.202}, "H6": {"Vzz_1e21_V_per_m2": 2.56, "asymmetry": 0.21, "isotope": "2H", "quadrupole_coupling_size_MHz": 0.177, "highest_NQR_line_MHz": 0.142}, "H7": {"Vzz_1e21_V_per_m2": 3.67, "asymmetry": 0.12, "isotope": "2H", "quadrupole_coupling_size_MHz": 0.253, "highest_NQR_line_MHz": 0.197}, "H8": {"Vzz_1e21_V_per_m2": 2.45, "asymmetry": 0.22, "isotope": "2H", "quadrupole_coupling_size_MHz": 0.169, "highest_NQR_line_MHz": 0.137}, "H9": {"Vzz_1e21_V_per_m2": 3.71, "asymmetry": 0.14, "isotope": "2H", "quadrupole_coupling_size_MHz": 0.257, "highest_NQR_line_MHz": 0.201}, "H10": {"Vzz_1e21_V_per_m2": 2.58, "asymmetry": 0.22, "isotope": "2H", "quadrupole_coupling_size_MHz": 0.178, "highest_NQR_line_MHz": 0.143}, "H11": {"Vzz_1e21_V_per_m2": 2.62, "asymmetry": 0.22, "isotope": "2H", "quadrupole_coupling_size_MHz": 0.181, "highest_NQR_line_MHz": 0.146}, "H12": {"Vzz_1e21_V_per_m2": 3.21, "asymmetry": 0.13, "isotope": "2H", "quadrupole_coupling_size_MHz": 0.222, "highest_NQR_line_MHz": 0.173}, "H13": {"Vzz_1e21_V_per_m2": 3.64, "asymmetry": 0.14, "isotope": "2H", "quadrupole_coupling_size_MHz": 0.252, "highest_NQR_line_MHz": 0.198}, "H14": {"Vzz_1e21_V_per_m2": 3.48, "asymmetry": 0.12, "isotope": "2H", "quadrupole_coupling_size_MHz": 0.24, "highest_NQR_line_MHz": 0.187}}}, "structure": {"cell": {"a": 6.524, "b": 11.537, "c": 11.722, "alpha": 113.57, "beta": 102.69, "gamma": 103.17}, "sites": [["Cs", "2i", 0.1657, 0.9484, 0.3321], ["Mg", "1a", 0, 0, 0], ["C", "2i", 0.236, 0.4773, 0.8578], ["C", "2i", 0.2393, 0.4775, 0.4511], ["C", "2i", 0.2448, 0.4776, 0.2545], ["C", "2i", 0.3319, 0.6909, 0.4474], ["C", "2i", 0.338, 0.6878, 0.8488], ["C", "2i", 0.3533, 0.6941, 0.052], ["O", "2i", 0.0155, 0.1291, 0.1882], ["O", "2i", 0.141, 0.1603, 0.971], ["O", "2i", 0.1593, 0.1933, 0.5518], ["O", "2i", 0.1813, 0.3538, 0.8069], ["O", "2i", 0.2176, 0.4199, 0.1332], ["O", "2i", 0.2109, 0.4204, 0.5198], ["O", "2i", 0.2728, 0.9846, 0.714], ["O", "2i", 0.3139, 0.0023, 0.0831], ["O", "2i", 0.3646, 0.7438, 0.7792], ["O", "2i", 0.3928, 0.7565, 0.1738], ["O", "2i", 0.3754, 0.8139, 0.5002], ["N", "2i", 0.2112, 0.4089, 0.3217], ["N", "2i", 0.2601, 0.548, 0.7888], ["N", "2i", 0.2771, 0.555, 0.9895], ["N", "2i", 0.301, 0.6167, 0.5118], ["N", "2i", 0.3084, 0.6167, 0.3177], ["N", "2i", 0.3867, 0.7595, 0.9809], ["H", "2i", 0.0846, 0.2291, 0.237], ["H", "2i", 0.1058, 0.8976, 0.7811], ["H", "2i", 0.1603, 0.2542, 0.5136], ["H", "2i", 0.1566, 0.2527, 0.033], ["H", "2i", 0.1902, 0.2528, 0.6451], ["H", "2i", 0.2375, 0.497, 0.689], ["H", "2i", 0.2921, 0.1678, 0.9688], ["H", "2i", 0.2559, 0.5053, 0.0451], ["H", "2i", 0.2982, 0.921, 0.6386], ["H", "2i", 0.3206, 0.6661, 0.6111], ["H", "2i", 0.3396, 0.6683, 0.2652], ["H", "2i", 0.3618, 0.9241, 0.048], ["H", "2i", 0.3962, 0.0704, 0.7525], ["H", "2i", 0.4471, 0.0847, 0.1348]], "relaxed_in": "r²SCAN+rVV10", "starting_structure": "a measured one from the Crystallography Open Database"}, "ground_state": {"method": "r²SCAN+rVV10", "program": "dft", "energy_above_hull_meV_per_atom": 19, "magnetic_order": "none"}, "notes_on_the_results": {"notes": ["By Löwdin's projections, N2's p orbital along the axis of Vzz holds 1.58 electrons, and the two across it 1.25 each on average; N4's p orbital along the axis of Vzz holds 1.56 electrons, and the two across it 1.26 each on average; N5's p orbital along the axis of Vzz holds 1.57 electrons, and the two across it 1.25 each on average. These counts move charge from anions to cations, so they compare only between sites with like neighbours, and to about 0.03 electron. In our tests such counts followed large changes of a gradient, but not always those of about 10%.", "Where the asymmetry is near 1, Vzz's sign and axis say little."]}, "run_times": {"this_property": ["r²SCAN+rVV10 single point with electric field gradients (77 atoms, 60 k-points): 44 s on 16 vCPUs (AMD EPYC).", "r²SCAN+rVV10 single point (77 atoms, 60 k-points): 58 s on 16 vCPUs (AMD EPYC).", "Together these used 27 vCPU-minutes."]}}